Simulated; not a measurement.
{"formula": "Y3AlC3", "space_group": "Pmma", "property": "relaxed structure and formation energy", "method": {"name": "r²SCAN+rVV10", "program": "dft", "known_error": "On layered crystals in our tests, it missed measured formation enthalpies by 0.08 eV per atom and volumes by 1.9% on average. Its competing phases and elements may have used any of our builds. Put on one zero, their energies agreed within 0.13 meV per atom in nine of ten, but about one magnetic run in fifty ended in another state."}, "notes": ["A learned potential took the relaxation's first steps, and DFT finished it. No distortion of lower symmetry was looked for, except any that an order of spins or orbitals brings, so the crystal may be unstable against one.", "The hull is built from a list of measured and predicted phases of these elements, in the same method. Most of those were relaxed by a learned potential and then loosely by DFT, which in a few left the potential's cell as it was.", "In our tests the cohesive energies of 22 transition metals missed by 0.4 eV per atom on average, and a compound carries its elements' errors in proportion.", "The states at the Fermi level are averaged over about 0.1 eV.", "A label such as Y1 counts that element's sites, in the structure's order.", "Our list of phases has no other structure of this formula, so none was compared."], "values": {"formation_energy_eV_per_atom": -0.533, "energy_above_hull_meV_per_atom": 0, "cohesive_energy_eV_per_atom": 6.23, "band_gap_eV": 0.0, "states_at_fermi_level_per_eV_per_atom": 0.29, "unenhanced_sommerfeld_coefficient_mJ_per_K2_per_mol_of_atoms": 0.67, "density_g_per_cm3": 4.39, "volume_Å3_per_atom": 17.83, "magnetic_order": "none", "dimensions_of_bonding": 2, "is_polar": false, "nearest_neighbours_Å": {"C–C": 1.32, "Al–C": 2.01, "Y–C": 2.35}, "neighbours": {"Y1": "9 C (1 at 2.48, 4 at 2.56 and 4 at 2.69 Å) and 8 Y (4 at 3.56, 2 at 3.57 and 2 at 3.62 Å)", "Y2": "3 C (1 at 2.35 and 2 at 2.46 Å), 4 Al (2 at 3.12 and 2 at 3.27 Å) and 6 Y at 3.39 to 3.64 Å", "Al": "1 C at 2.01 Å and 4 Y at 3.12 Å", "C1": "1 Al at 2.01 Å and 5 Y (4 at 2.46 and 1 at 2.48 Å)", "C2": "1 C at 1.32 Å and 5 Y (1 at 2.35, 2 at 2.56 and 2 at 2.69 Å)"}, "shortest_distances_of_other_pairs_Å": {"Al–Al": 3.52}, "lowest_mixture_of_other_formulas": [{"formula": "Y5Al3C4", "space_group": "P4/mbm", "share_of_atoms": 0.541, "formation_energy_eV_per_atom": -0.54, "structure_is_from": "the Materials Project"}, {"formula": "Y3C4", "space_group": "P4/mnc", "share_of_atoms": 0.421, "formation_energy_eV_per_atom": -0.499, "structure_is_from": "the Materials Project"}, {"formula": "Y3AlC", "space_group": "Pm-3m", "share_of_atoms": 0.038, "formation_energy_eV_per_atom": -0.542, "structure_is_from": "the Materials Project"}], "energy_above_that_mixture_meV_per_atom": -10}, "structure": {"cell": {"a": 7.03, "b": 3.566, "c": 9.96}, "sites": [["Y", "2e", 0.25, 0, 0.0426], ["Y", "4j", 0.0089, 0.5, 0.3013], ["Al", "2e", 0.25, 0, 0.4934], ["C", "2e", 0.25, 0, 0.2915], ["C", "4j", 0.0087, 0.5, 0.9343]], "relaxed_in": "r²SCAN+rVV10", "before_relaxation": {"source": "a calculated one from the Materials Project", "space_group": "Pmma", "cell": {"a": 7.054, "b": 3.578, "c": 9.965}, "sites": [["Y", "2e", 0.25, 0, 0.0428], ["Y", "4j", 0.0098, 0.5, 0.3015], ["Al", "2e", 0.25, 0, 0.4935], ["C", "2e", 0.25, 0, 0.292], ["C", "4j", 0.0086, 0.5, 0.9341]]}}, "notes_on_the_results": {"notes": ["Through its 9 C, Y1 shares faces with 4 Y, edges with 8 Y, and corners with 4 Y. Through its 3 C, Y2 shares edges with 3 Y, and corners with 6 Y (Y–C–Y 93 to 175°). That count leaves out Al.", "The strongest bonds, judged by their lengths, form layers, and the shortest contact between those is Y–Al at 3.27 Å.", "The formation energy is relative to hcp Y (ferromagnetic in r²SCAN+rVV10, unlike the real metal; the moments lower that metal by about 40 meV per Y atom), fcc Al and graphite.", "The relaxed crystal is itself among the listed phases, one from the Materials Project, and the Materials Project or the COD lists a sample in its space group.", "No lower state came from starting with parallel spins.", "Its electrons could fill whole bands, but these overlap the next by at least 1.48 eV."]}, "run_times": {"relaxation_and_ground_state": ["r²SCAN+rVV10 single point, 4 runs (14 atoms): from 18 s (40 k-points, spin-polarised) to 33 s (352 k-points) on 4 vCPUs, summing to 1.8 min.", "r²SCAN+rVV10 single point (14 atoms, 120 k-points, spin-polarised, light settings): 26 s on 16 vCPUs (Intel Xeon).", "r²SCAN+rVV10 relaxation (14 atoms, 162 k-points, 6 steps): 4 s on one H100 GPU.", "r²SCAN+rVV10 single point with band energies (14 atoms, 192 k-points, bands at 186 k-points): 3 s on one H100 GPU.", "Together these used 14 vCPU-minutes and 7 s of an H100."]}}